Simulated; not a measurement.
{"formula": "Ba2CrUS6", "space_group": "C2/m", "property": "orbital make-up of the electronic states", "method": {"name": "r²SCAN, with Löwdin's projections of the states", "program": "our DFT code", "known_error": "In our tests on 61 crystals, our DFT code and VASP agreed within 0.05 eV on a centre and 1 point on a share nine times in ten, but another choice of orbitals often changes a share by 10 to 60% of itself, and typically moves a centre by 0.1 eV, or by 0.3 for an early metal's d and 0.7 for a metal's p."}, "notes": ["Our DFT code projects the states on free atoms' orbitals, made orthogonal by Löwdin's method, and our own script averages over energy, so counts and shares are approximate.", "A shell's centre is the mean energy of the middle 80% of its filled states, over all its element's atoms, and its marks are the means around their 10% and 90% points. Its count includes its share of the bonds, so a formally empty shell has one too.", "Energies are from the valence-band top, and states are counted down to −12 eV, or −17 for Ba 5p, Cr 3d, U 6d and S 3p. A shell may have gaps between its marks, so its centre is a mean and needn't be a level. Weight in a distant band can pull a mark far out, and the centre too.", "In reality the 5f states of U are much changed by spin–orbit coupling and by correlation, which are left out, so their figures are only a rough guide.", "The shares of the highest filled and the lowest empty state are means over any states that are degenerate with them. Those within 0.3 eV can differ, since a flatter band nearby can outweigh that state.", "The rest of the states lies in shells that aren't named, such as most elements' outer s, or in no orbital, as between the atoms. Most metals' empty p shells aren't projected on, so their neighbours' counts and shares take in part of that weight.", "The empty d shell of Ba is projected on for the shares, and not for the counts.", "The d shells of Ba and U are wide enough to take in part of the neighbours' states, so their weight in the filled states can be too high.", "These states are calculated without spin–orbit coupling, which would split Ba 5p.", "The remaining notes are on the crystal's structure and ground state.", "A partly filled 5f shell has several states in r²SCAN, and a calculation can end in one that is up to 0.1 eV per atom above the lowest, with another gap and another ranking of the magnetic orders.", "The ground state's moments on uranium are the spins alone, without the orbital moments that spin–orbit coupling brings. The real moments on uranium, and their order, may be quite different, or they may vanish.", "r²SCAN puts the filled 5f levels of uranium too high and the empty ones too low, so the real gap may be much wider than r²SCAN's.", "r²SCAN can choose the wrong magnetic order, or give one to a crystal that really has none."], "structure": {"cell": {"a": 12.103, "b": 6.956, "c": 7.084, "beta": 125.58}, "sites": [["Ba", "4i", 0.2522, 0, 0.7552], ["Cr", "2a", 0, 0, 0], ["U", "2d", 0, 0.5, 0.5], ["S", "4i", 0.2406, 0, 0.2958], ["S", "8j", 0.0289, 0.2412, 0.7881]], "relaxed_in": "r²SCAN", "starting_structure": "a calculated one from the Alexandria database"}, "values": {"filled_shells": {"Ba 5p": {"electrons_per_atom": 6.0, "centre_eV": -12.34, "lower_mark_eV": -12.9, "upper_mark_eV": -11.4}, "Cr 3d": {"electrons_per_atom": 4.7, "centre_eV": -2.33, "lower_mark_eV": -4.8, "upper_mark_eV": -0.7}, "U 6d": {"electrons_per_atom": 2.9, "centre_eV": null, "lower_mark_eV": null, "upper_mark_eV": -1.7}, "U 5f": {"electrons_per_atom": 2.9, "centre_eV": -1.0, "lower_mark_eV": -2.6, "upper_mark_eV": -0.1}, "S 3p": {"electrons_per_atom": 4.8, "centre_eV": -2.18, "lower_mark_eV": -3.9, "upper_mark_eV": -0.6}}, "shares_within_0.3_eV_of_the_valence_band_top_percent": {"U 5f": 54, "S 3p": 42, "Ba 5d": 2, "Cr 3d": 1, "the rest": 1}, "shares_within_0.3_eV_of_the_conduction_band_bottom_percent": {"U 5f": 63, "Cr 3d": 17, "S 3p": 12, "Ba 5d": 1, "U 6d": 1, "the rest": 6}, "shares_of_the_highest_filled_state_percent": {"S 3p": 94, "Ba 5d": 4, "the rest": 1}, "shares_of_the_lowest_empty_state_percent": {"U 5f": 62, "Cr 3d": 19, "S 3p": 10, "Ba 5d": 2, "U 6d": 1, "the rest": 6}}, "ground_state": {"method": "r²SCAN", "program": "our DFT code", "energy_above_hull_meV_per_atom": 0, "magnetic_order": "antiferromagnetic"}, "notes_on_the_results": {"notes": ["Part of U 6d lies far down, among the s bands, which pull its lower mark down to −12.3 eV, and can pull its centre too, which comes out at −4.71 eV, so neither is given as a value.", "The highest energy at which Ba 5p holds most of the states is −12.11 eV, with no empty range between that and the next filled states."]}, "run_times": {"this_property": ["Our DFT code, r²SCAN single point with density of states, 2 runs (20 atoms, 48 k-points, 384-point k-mesh for the density of states, spin-polarised): 97 s to 2.0 min each on 16 vCPUs (Intel Xeon).", "Of these, the runs added for the analysis of the shells (methods run: r²SCAN) used 33 vCPU-minutes.", "Of these, the runs added for the analysis of the band edges (methods run: r²SCAN) used 26 vCPU-minutes.", "A calculation may also rest on runs that weren't added for it."]}}